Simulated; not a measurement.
{"formula": "ScCu2Ga", "space_group": "Fm-3m", "property": "surface energy and work function", "of": {"face": "(1 1 1)", "terminations": ["Sc, with Cu at 0.89 Å beneath it as cut", "Cu, with Ga at 0.89 Å beneath it as cut"]}, "method": {"name": "r²SCAN on a slab", "program": "dft", "known_error": "In our r²SCAN tests, work functions were 0.2 eV too low on average and up to 0.7 (37 faces of 16 crystals), and five elements' mean surface energies within 21% of measurement; compounds' are untested."}, "notes": ["The surface stress is rough: in our test on one face of a metal, it went from 0.8 to 1.9 N/m with the mesh and the thickness.", "The cut breaks 24.6 Sc–Cu (2.66 Å), 18.4 Cu–Cu (3.07 Å), 18.4 Sc–Ga (3.07 Å) and 12.3 Cu–Ga (2.66 Å) bonds per nm², for the two new faces together.", "The slab's two sides differ, so its energy and stress are their means, and any pair of numbers is in the order of the terminations.", "The slab is bare and stoichiometric. A learned potential (PET-OMat) chose its cut and starting positions, from which r²SCAN relaxed it, with its middle held. A reconstruction may have been missed, and no other thickness was tried."], "caution": "Some of these results are doubtful; see the notes after them.", "structure": {"cell": {"a": 6.132}, "sites": [["Sc", "4a", 0, 0, 0], ["Cu", "8c", 0.25, 0.25, 0.25], ["Ga", "4b", 0.5, 0.5, 0.5]], "relaxed_in": "r²SCAN", "starting_structure": "a measured one from the Crystallography Open Database", "slab": {"atoms": 16, "thickness_A": 14.2, "surface_cell": {"a": 4.34, "b": 4.34, "gamma": 120.0}}}, "values": {"mean_surface_energy_J_per_m2": 1.52, "work_function_eV": [2.81, 4.13], "mean_tensile_surface_stress_averaged_over_directions_N_per_m": 3.5, "outer_atoms_move_out_from_slab_middle_A": [{"Sc": -0.02}, {"Cu": -0.12}]}, "ground_state": {"method": "r²SCAN", "program": "dft", "energy_above_hull_meV_per_atom": 21, "magnetic_order": "none"}, "notes_on_the_results": {"notes": ["Relaxing moves Cu atoms by up to 1.0 Å, so the values are of a face that has rearranged, and may no longer end as it was cut."]}, "run_times": {"this_property": ["The learned potential PET-OMat, first guess at the structure, which DFT may not use (4 atoms): 9 s on 4 vCPUs (AMD EPYC).", "The learned potential PET-OMat, screening and relaxations of candidate slabs, 3 runs (at most 112 atoms): from 31 s (1 face) to 2.5 min (8 faces) on 16 vCPUs, summing to 3.6 min.", "r²SCAN relaxation in a fixed cell, 4 runs (cell with vacuum): from 16 s (16 atoms, 81 k-points, 5 steps) to 41 s (40 atoms, 45 k-points, 5 steps) on 16 vCPUs (AMD EPYC), summing to 1.9 min.", "r²SCAN single point, 4 runs: from 22 s (20 atoms, 169 k-points, cell with vacuum) to 58 s (40 atoms, 91 k-points, cell with vacuum) on 16 vCPUs (AMD EPYC), summing to 2.5 min.", "r²SCAN single point, 4 runs: from 19 s (4 atoms, 3,211 k-points) to 63 s (4 atoms, 3,510 k-points) on 4 vCPUs, summing to 2.5 min.", "Together these used 2.3 vCPU-hours.", "These runs were for 4 cuts of its faces together."]}}